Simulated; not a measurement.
{"formula": "SiC", "space_group": "P3m1", "property": "large polarons", "method": {"name": "r²SCAN, by Fröhlich's model and Feynman's solution of it, from the band masses, the Born charges and the vibrations at Γ", "program": "our DFT code", "known_error": "In our tests on six simple semiconductors and halides, the electrons' coupling lay within 20% of the value that follows from measurements in five (listed by Devreese, arXiv:cond-mat/0004497) and was half of it in CuCl (whose measured phonon we took from memory), and holes, edges of d or f bands and compounds of Pb, Bi or Po weren't tested."}, "notes": ["Masses are in electron masses, at the polar phonons' energy from each band edge, and α is the Fröhlich coupling. The model leaves out short-range forces, which can trap a carrier whatever its α.", "The remaining notes are on the crystal's structure and ground state.", "The gap in r²SCAN is typically 20 to 30% too narrow, by our tests."], "caution": "The crystal's structure or ground state is in some doubt; see the notes after the results.", "values": {"electron_frohlich_coupling": 0.437, "electron_polaron_binding_meV": 53, "electron_polaron_mass_m_e": 0.57, "hole_frohlich_coupling": 0.693, "hole_polaron_binding_meV": 85, "hole_polaron_mass_m_e": null, "mean_longitudinal_polar_phonon_meV": 121}, "structure": {"cell": {"a": 3.079, "c": 35.243}, "sites": [["Si", "1a", 0, 0, 0], ["Si", "1a", 0, 0, 0.143], ["Si", "1a", 0, 0, 0.3572], ["Si", "1a", 0, 0, 0.5714], ["Si", "1a", 0, 0, 0.7143], ["Si", "1b", "1/3", "2/3", 0.0715], ["Si", "1b", "1/3", "2/3", 0.2857], ["Si", "1b", "1/3", "2/3", 0.4286], ["Si", "1b", "1/3", "2/3", 0.6429], ["Si", "1b", "1/3", "2/3", 0.8572], ["Si", "1c", "2/3", "1/3", 0.2143], ["Si", "1c", "2/3", "1/3", 0.5], ["Si", "1c", "2/3", "1/3", 0.7857], ["Si", "1c", "2/3", "1/3", 0.9286], ["C", "1a", 0, 0, 0.0536], ["C", "1a", 0, 0, 0.1965], ["C", "1a", 0, 0, 0.4109], ["C", "1a", 0, 0, 0.6249], ["C", "1a", 0, 0, 0.7679], ["C", "1b", "1/3", "2/3", 0.1252], ["C", "1b", "1/3", "2/3", 0.3392], ["C", "1b", "1/3", "2/3", 0.4822], ["C", "1b", "1/3", "2/3", 0.6966], ["C", "1b", "1/3", "2/3", 0.9109], ["C", "1c", "2/3", "1/3", 0.2679], ["C", "1c", "2/3", "1/3", 0.5536], ["C", "1c", "2/3", "1/3", 0.8392], ["C", "1c", "2/3", "1/3", 0.9822]], "relaxed_in": "r²SCAN", "starting_structure": "a measured one from the Crystallography Open Database"}, "ground_state": {"method": "r²SCAN", "program": "our DFT code", "energy_above_hull_meV_per_atom": 0, "magnetic_order": "none"}, "notes_on_the_results": {"notes": ["ε∞ is 6.60 and ε₀ is 9.91, and 1/ε∞ − 1/ε₀, as a mean over directions, is 0.0507. The longitudinal polar modes that screen most lie at about 121 meV.", "Electrons, at L: the conductivity mass is 0.51, and α uses ⟨√m⟩² = 0.66. Summed over the polar modes, α is 0.44, and with a mean phonon of 121 meV the length √(ħ/2mω) is 6.9 Å. The polaron is bound by 53.2 meV, and its mass is 0.57. With the band's anisotropy, the coupling adds to the polaron's mass, to first order, as α = 0.59 would in a round band. By direction and band, the masses run from about 0.24 to 5.3 or more, so one mass stands for them only roughly.", "Holes, at Γ: the conductivity mass is 1.8, and α uses ⟨√m⟩² = 1.7, over 3 bands. Summed over the polar modes, α is 0.69, and with a mean phonon of 121 meV the length √(ħ/2mω) is 4.3 Å. That is only a few atomic spacings, so the model's values are rough. The polaron is bound by 84.6 meV, and its mass is 2.0. By direction and band, the masses run from about 0.25 to 3.2 or more, so one mass stands for them only roughly. By another interpolation of the bands, summed over the whole zone with any other valleys, the conductivity mass is about 1.5 or less instead, so the polaron's mass counts as no value.", "Each band within 0.12 eV of an edge is calculated out to 0.4 Å⁻¹ from it, and interpolated smoothly between the calculated directions. The conductivity mass is from the carriers' mean squared speed in those bands, by Boltzmann's weights. Their kT is set to two fifths of the phonons' energy, so that a parabolic band's current would be carried at that energy.", "For the coupling and the range of masses, a band is taken as a parabola in each direction, which understates α and the polaron's mass where it flattens further out. Where it doesn't reach the phonons' energy, the parabola is fitted where it comes nearest to that, and is rough. In the coupling, a split-off band counts by its Boltzmann factor at 300 K, or is left out if it's over 0.04 eV away and flat in some direction. A polaron's mass is the conductivity mass times the factor that Feynman's whole solution gives for the ellipsoid that best fits its band.", "The remaining notes are on the crystal's structure and ground state.", "Another structure of this formula is level with the crystal within the error of its estimate. The estimate rests on a stored DFT result in VASP's r²SCAN, shifted by a fit to the scale of our DFT code's r²SCAN. Only the shift depends on a structure that a learned potential relaxed."]}, "run_times": {"this_property": ["Our DFT code, r²SCAN DFPT Γ-point phonons, permittivity and Born charges with their ground state (28 atoms, 64 k-points, further k-points of its own for the field's response): 78 s on 16 vCPUs (AMD EPYC).", "Our DFT code, r²SCAN single point with band energies, 2 runs (28 atoms, 64 k-points): 14 s (bands at 56 k-points) and 20 s (bands at 98 k-points) on 16 vCPUs (AMD EPYC).", "Together these used 30 vCPU-minutes."]}}